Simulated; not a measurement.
{"formula": "Sc2ZrNiAg2Al3", "space_group": "Amm2", "property": "Bader charges", "method": {"name": "r²SCAN, with Bader's analysis of the density", "program": "our DFT code", "known_error": "In our tests on over 100 crystals, our DFT code's and VASP's mean charges of an element differed by 0.01 e in the median, and by about 0.3 e at most, in perchlorates, where our DFT code's match a calculation with all the electrons."}, "notes": ["Sites are numbered by element in the order of the structure's list, and are given only where an element's atoms differ by 0.05 e or more.", "A Bader charge is not an oxidation state: in a salt it's usually smaller, and in an alloy it also counts how the atoms share the space.", "Our own script averages the atoms' charges, and gives any maximum of the density on a bond between two like atoms of a non-metal or metalloid to those atoms.", "Electrons between the atoms, as in an electride, count as an atom's unless the density has a maximum there."], "values": {"mean_charges_e": {"Sc": 1.57, "Zr": 1.46, "Ni": -3.07, "Ag": -2.05, "Al": 0.85}, "charges_of_unlike_sites_e": {"Al1": 0.8, "Al2": 0.88}, "mean_basin_volumes_Å3": {"Sc": 11.7, "Zr": 15.9, "Ni": 26.1, "Ag": 28.1, "Al": 12.8}}, "structure": {"cell": {"a": 3.94, "b": 12.002, "c": 6.765}, "sites": [["Sc", "4d", 0, 0.1959, 0], ["Zr", "2a", 0, 0, 0.4078], ["Ni", "2a", 0, 0, 0.8058], ["Ag", "4e", 0.5, 0.1702, 0.3042], ["Al", "2b", 0.5, 0, 0.0401], ["Al", "4e", 0.5, 0.1135, 0.6878]], "relaxed_in": "r²SCAN", "starting_structure": "a calculated one from the Open Quantum Materials Database"}, "ground_state": {"method": "r²SCAN", "program": "our DFT code", "energy_above_hull_meV_per_atom": 55, "magnetic_order": "none"}, "run_times": {"this_property": ["Our DFT code, r²SCAN single point with Bader charges (9 atoms, 540 k-points): 58 s on 4 vCPUs (AMD EPYC)."]}}